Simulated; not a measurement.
{"formula": "AlSnSbO6", "space_group": "P-31c", "property": "point defect", "of": {"defect": "Sn on Sb's site"}, "method": {"name": "r²SCAN supercell at one k-point, searched from several starting structures in PBEsol, relaxed in VASP, given its energies by single points in our DFT code, corrected for its size, and set against HSE06's band edges", "program": "VASP 6.6.1 for the supercells' structures, with our DFT code for their energies, our DFT code for the band edges and the permittivity, and pydefect 0.10.1 for the correction", "known_error": "This sort of defect wasn't checked systematically, but donors' levels deeper than 0.1 eV were 0.4 eV from measured ones on average, and anion vacancies' 0.6 eV, and localised holes were up to 0.8 eV too deep; formation energies were 0.5 eV off for Schottky and Frenkel pairs, nearly all in halides, and a like calculation of neutral oxygen vacancies was 0.8 eV off. All those tests but the oxygen vacancies' had VASP's energies for the supercells, and not our DFT code's. The cells weren't relaxed again in our DFT code, which would usually change the energies only slightly. A capture's relaxation and emission peak are more sensitive to that."}, "notes": ["Charges from +1 to −1 were calculated, in a supercell of 72 atoms whose images lie 10.0 Å apart. There, at one mean-value k-point, away from Γ, VASP relaxed eleven defect structures with PBEsol, and then, with r²SCAN, the best at each charge that the defect held. A relaxation stops, often at its first step in the second functional, once it is predicted to gain under 4 meV more in the first or 8 meV in the second, and that gain is counted. One that runs out of steps may have up to 50 meV left. The size correction (after Kumagai and Oba) uses a static permittivity of 10.7 to 12.3 by axis.", "The remaining notes are on the crystal's structure and ground state.", "The gap in r²SCAN is typically 20 to 30% too narrow, by our tests."], "caution": "Some of these results are doubtful; see the notes after them.", "structure": {"cell": {"a": 4.997, "c": 8.867}, "sites": [["Al", "2c", "1/3", "2/3", 0.25], ["Sn", "2b", 0, 0, 0], ["Sb", "2d", "2/3", "1/3", 0.25], ["O", "12i", 0.0113, 0.3521, 0.1323]], "relaxed_in": "r²SCAN", "starting_structure": "a calculated one from the Alexandria database"}, "values": {"host_band_gap_eV": 3.56, "stable_charges": [0, -1], "further_charges_may_be_stable": true, "transition_levels": [{"charges": "0/-1", "above_valence_band_eV": 1.36, "below_conduction_band_eV": 2.2, "kind": "hole localised at the defect"}], "formation_energy_with_fermi_level_at_valence_band_top_eV": {"+1": null, "0": 2.0, "-1": 3.37}, "formation_energy_with_fermi_level_in_mid_gap_eV": 1.59, "growth_for_these_energies": {"favours_the_defect": "most", "chemical_potentials_from_elements_at_0_K_eV": {"Sn": -3.41, "Sb": -2.86}, "in_equilibrium_with": ["the phases into which the crystal would decompose, in its place", "O₂ gas at 1000 K and 1 bar", "solid SnO₂ from the Materials Project", "solid AlSbO₄ from OQMD", "solid Al₂O₃ from the Materials Project"]}, "opposite_growth": {"chemical_potentials_from_elements_at_0_K_eV": {"Sn": -3.41, "Sb": -2.3}, "in_equilibrium_with": ["the phases into which the crystal would decompose, in its place", "solid SnO₂ from the Materials Project", "solid SbO₂ from the Materials Project"], "adds_to_formation_energy_eV": 0.57}, "unpaired_electrons": {"0": 1, "-1": 0}, "capture_of_a_carrier": {"charge_before": 0, "captures": "electron", "zero_phonon_line_eV": 2.2, "relaxation_energy_eV": 1.12, "mean_phonon_energy_meV": 57, "huang_rhys_factor": 19.8, "classical_barrier_to_nonradiative_capture_eV": 0.26, "emission_peak_if_radiative_eV": 1.08, "emission_width_at_300_K_eV": 0.66}}, "ground_state": {"method": "r²SCAN", "program": "our DFT code", "energy_above_hull_meV_per_atom": 42, "magnetic_order": "none"}, "notes_on_the_results": {"notes": ["Aligned by the mean electrostatic potential, HSE06's valence-band top lies 0.89 eV below r²SCAN's, and its conduction-band bottom 0.17 eV above r²SCAN's, whose gap is 2.49 eV with the supercell's settings. These values leave out spin–orbit coupling, which hardly changes the ground state's gap. Unless it is said below, a deep level stays put while those edges move, so its depth changes by that edge's shift.", "The formation energies and levels are from single points in our DFT code with r²SCAN, at the same k-point, on the structures that VASP relaxed: the perfect cell's and the defect's at charges of +1, 0 and −1, and also as the trapped hole distorts it. The elements' energies are our DFT code's too, as the chemical potentials are. The structures, the spins, the orbitals that decide which states count and the relaxation that follows a capture are VASP's. So are r²SCAN's own gap and band edges above, and the energy by which the perfect crystal traps a carrier, which therefore compares only roughly with the energies here.", "At the level (0/−1) the hole is localised on a single O (one with 1 Al and 2 Sn neighbours). Its energy is taken from the orbital that it empties, in the distorted cell with that orbital filled, since r²SCAN would spread it out, and moves with the valence-band top from r²SCAN to HSE06. It isn't known whether the defect can turn positive, since no starting structure put a second hole into the first one's distortion.", "At a charge of −1, it has 6 O at 2.03 Å, where Sb had 6 O at 1.98 Å. At a charge of 0 the defect has the localised hole. 73% of its orbital is on one O, with 16% in all on two more O nearby. The first O's bond to Al, of 1.88 Å, lengthens by 0.08 Å, and its 2 bonds to Sn, of 2.03 Å, lengthen by 0.12 Å.", "At a charge of +1 it or the atoms near it can rearrange, but the best such structure that was found didn't come out stable: it has 6 O at 1.96 to 2.11 Å, where Sb had 6 O at 1.98 Å, and lies 0.3 Å off the site, and two O have formed a bond of 1.54 Å.", "These energies put the crystal 42 meV per atom above its competing phases of other formulas, so it is taken as level with them, which narrows the chemical potentials' range or fixes them.", "At a charge of 0 the defect can capture an electron from the conduction-band bottom, which frees 2.20 eV. The atoms then move, by 2.4 amu^½ Å in mass-weighted distance, and give 1.12 eV to phonons, so the emission peaks at 1.08 eV. Of that relaxation, 0.36 eV is the correction for the cell's size, mostly for the ions' polarisation beyond it. The motion and its forces are only those within the cell. By the forces that set off that motion, the phonons' mean energy is 57 meV, and so the Huang–Rhys factor is 20. That makes the band 0.59 eV wide at half its height in the cold, and 0.66 eV at 300 K. The two states' parabolas cross 0.26 eV up, which is the classical barrier to capture without light. Any error in HSE06's gap passes into these energies. Stiff modes rule the phonons' mean energy, so the Huang–Rhys factor is a lower bound. In our tests in GaN, this method's emission peaks were 0.15 to 0.9 eV too low.", "By this method a hole also traps itself in the perfect crystal, by 0.66 eV, so no more than the rest of its depth binds it to the defect.", "O₂ is taken as no richer than at 1000 K and 1 bar, and all else is at 0 K. With the Fermi level less than 0.19 eV below the conduction-band bottom its energy is below zero, so it would form until it had pushed the Fermi level back.", "Only the nearest neighbours are listed, so longer bonds may be left out. HSE06 often makes so wide a gap too narrow, by a few tenths of an eV or, in the widest, by over 2 eV, so levels may lie further from one edge or both than is given, and one just inside the true gap may be missed. The edges' error also passes into the formation energies of charged states, and of those with a shallow or localised carrier.", "With two or more holes, this defect may have a lower structure than the search found, since two O atoms can then bond, and not every pair was tried. So the values that this is likeliest to change aren't given, and the others are for the structures that were found."]}, "run_times": {"this_property": ["Our DFT code, r²SCAN single point (18 atoms, 75 k-points): 11 s on 4 vCPUs (Intel Xeon).", "Our DFT code, HSE06 single point with band energies (18 atoms, 75 k-points, bands at 1 k-point): 76 s on 16 vCPUs (Intel Xeon).", "Our DFT code, r²SCAN single point with band energies (18 atoms, 144 k-points, bands at 4 k-points): 13 s on 4 vCPUs (Intel Xeon).", "Our DFT code, r²SCAN DFPT Γ-point phonons, permittivity and Born charges with their ground state (18 atoms, 75 k-points, further k-points of its own for the field's response): 55 s on 16 vCPUs (Intel Xeon).", "pydefect, finite-size charge corrections, 16 runs: 2 to 4 s each on 4 vCPUs, summing to 41 s.", "Our DFT code, r²SCAN single point, 5 runs (72 atoms, 1 k-point): from 11 s to 33 s (spin-polarised) on 4 vCPUs (Intel Xeon), summing to 83 s.", "Our DFT code, r²SCAN single point with band energies (18 atoms, 144 k-points, bands at 14 k-points): 26 s on 4 vCPUs (Intel Xeon).", "Its runs, timed or not, include those on the perfect crystal, and any on an element, but not those behind its hull of competing phases."]}}